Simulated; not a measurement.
{"formula": "Sc3Co6Si2", "space_group": "Im-3m", "property": "orbital make-up of the electronic states", "method": {"name": "r²SCAN, with Löwdin's projections of the states", "program": "our DFT code", "known_error": "In our tests on 61 crystals, our DFT code and VASP agreed within 0.05 eV on a centre and 1 point on a share nine times in ten, but another choice of orbitals often changes a share by 10 to 60% of itself, and typically moves a centre by 0.1 eV, or by 0.3 for an early metal's d and 0.7 for a metal's p."}, "notes": ["Our DFT code projects the states on free atoms' orbitals, made orthogonal by Löwdin's method, and our own script averages over energy, so counts and shares are approximate.", "A shell's centre is the mean energy of the middle 80% of its filled states, over all its element's atoms, and its marks are the means around their 10% and 90% points. Its count includes its share of the bonds, so a formally empty shell has one too.", "Energies are from the Fermi level, and states are counted down to −12 eV, or −17 for Sc 3d and Si 3p. A shell may have gaps between its marks, so its centre is a mean and needn't be a level. Weight in a distant band can pull a mark far out, and the centre too.", "Densities of states are of both spins, and are converged to about 5%, except beside narrow peaks and in dips. Those at the Fermi level are averaged over about 0.1 eV, so beside a steep edge they take in its tail.", "The rest of the states lies in shells that aren't named, such as most elements' outer s, or in no orbital, as between the atoms. Most metals' empty p shells aren't projected on, so their neighbours' counts and shares take in part of that weight.", "The d shell of Sc is wide enough to take in part of the neighbours' states, so its weight in the filled states and at the Fermi level can be too high.", "The remaining notes are on the crystal's structure and ground state.", "r²SCAN puts the magnetic metals Cr, Fe and Co too low in energy beside many of their compounds, so one that has been made can seem unstable, most of all where that element is among its competing phases.", "r²SCAN can give a metal moments that are too large, or that the real one lacks, and can choose the wrong order."], "structure": {"cell": {"a": 8.443}, "sites": [["Sc", "12e", 0.2839, 0, 0], ["Co", "24h", 0, 0.3378, 0.3378], ["Si", "8c", 0.25, 0.25, 0.25]], "relaxed_in": "r²SCAN", "starting_structure": "a calculated one from the Alexandria database"}, "values": {"filled_shells": {"Sc 3d": {"electrons_per_atom": 1.9, "centre_eV": -2.14, "lower_mark_eV": -5.4, "upper_mark_eV": -0.5}, "Co 3d": {"electrons_per_atom": 7.8, "centre_eV": -2.49, "lower_mark_eV": -4.3, "upper_mark_eV": -0.9}, "Si 3p": {"electrons_per_atom": 3.3, "centre_eV": -4.05, "lower_mark_eV": -6.1, "upper_mark_eV": -1.1}}, "states_at_the_fermi_level_per_eV_per_atom": 0.57, "mean_states_per_eV_per_atom_in_ranges_from_the_fermi_level": {"−1.5 to 0 eV": 0.89, "−0.3 to 0 eV": 0.48, "0 to 0.3 eV": 0.93, "0 to 1.5 eV": 0.84}, "shares_at_the_fermi_level_percent": {"Co 3d": 56, "Sc 3d": 21, "Si 3p": 11, "the rest": 12}, "states_at_the_fermi_level_per_eV_per_atom_of_its_element": {"Sc 3d": 0.44, "Co 3d": 0.58, "Si 3p": 0.36}}, "ground_state": {"method": "r²SCAN", "program": "our DFT code", "energy_above_hull_meV_per_atom": 20, "magnetic_order": "ferromagnetic"}, "notes_on_the_results": {"notes": ["Within 1.5 eV of the Fermi level the density of states, per eV and atom and averaged over about 0.1 eV, is highest (1.28) at −1.40 eV. Within 1.5 eV of the Fermi level it is lowest (0.37) at −0.10 eV."]}, "run_times": {"this_property": ["Our DFT code, r²SCAN single point with density of states (22 atoms, 6×6×6 k-mesh, 11×11×11 k-mesh for the density of states, spin-polarised): 67 s on 16 vCPUs (AMD EPYC)."]}}